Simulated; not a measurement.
{"formula": "Ba2CoSbO6", "space_group": "C2/m", "property": "electric field gradients and quadrupole couplings", "method": {"name": "r²SCAN+U (U = 2.3 eV on Co)", "program": "dft", "known_error": "In our tests on 74 crystals, none a known magnet or with a U, 83 quadrupole couplings lay typically 10% from the measured ones, but small ones can be far off, and in four salts with nearly degenerate d orbitals Fe's Mössbauer splittings were mostly 1.6 to 3 times too large."}, "notes": ["The gradients are for atoms at rest. Vzz is the tensor's principal value of largest size. A coupling is the size of eQVzz/h, for the isotope's tabulated quadrupole moment Q (Stone, IAEA, INDC(NDS)-0833, 2021). A site's number counts its element's sites in the structure's order.", "Spin–orbit coupling is left out, which can move the gradients at and beside Sb. In our tests it moved some heavy elements' by next to nothing, and Bi's in Bi₂Se₃ by over half.", "The gradients are those of the magnetic state, whose order, uneven filling of the orbitals or slight distortion can give a site a gradient or an asymmetry that the structure's symmetry forbids. Where it makes a site's atoms differ, the largest is given. An NQR line leaves out the hyperfine field of that order, which would split it.", "The remaining notes are on the crystal's structure and ground state.", "In our tests on oxides, the gap in r²SCAN with a U missed measured ones by 0.5 eV on average, and was about as often too wide as too narrow.", "r²SCAN+U can choose the wrong magnetic order, or give one to a crystal that really has none."], "caution": "The crystal's structure or ground state is in some doubt; see the notes after the results.", "values": {"sites": {"Ba1": {"Vzz_1e21_V_per_m2": 5.73, "asymmetry": 0.24, "isotope": "137Ba", "quadrupole_coupling_size_MHz": 32.7, "highest_NQR_line_MHz": 16.5}, "Ba2": {"Vzz_1e21_V_per_m2": 2.47, "asymmetry": 0.28, "isotope": "137Ba", "quadrupole_coupling_size_MHz": 14.1, "highest_NQR_line_MHz": 7.15}, "Co1": {"Vzz_1e21_V_per_m2": 12.2, "asymmetry": 0.03, "isotope": "59Co", "quadrupole_coupling_size_MHz": 124, "highest_NQR_line_MHz": 26.6}, "Co2": {"Vzz_1e21_V_per_m2": 2.17, "asymmetry": 0.11, "isotope": "59Co", "quadrupole_coupling_size_MHz": 22.0, "highest_NQR_line_MHz": 4.71}, "Sb": {"Vzz_1e21_V_per_m2": 5.01, "asymmetry": 0.21, "Vzz_axis": "towards a neighbouring O", "isotope": "121Sb", "quadrupole_coupling_size_MHz": 65.7, "highest_NQR_line_MHz": 19.6}, "O1": {"Vzz_1e21_V_per_m2": 9.83, "asymmetry": 0.0, "isotope": "17O", "quadrupole_coupling_size_MHz": 6.09, "highest_NQR_line_MHz": 1.83}, "O2": {"Vzz_1e21_V_per_m2": -8.03, "asymmetry": 0.26, "isotope": "17O", "quadrupole_coupling_size_MHz": 4.97, "highest_NQR_line_MHz": 1.47}, "O3": {"Vzz_1e21_V_per_m2": 11.1, "asymmetry": 0.09, "isotope": "17O", "quadrupole_coupling_size_MHz": 6.87, "highest_NQR_line_MHz": 2.06}, "O4": {"Vzz_1e21_V_per_m2": -8.15, "asymmetry": 0.25, "isotope": "17O", "quadrupole_coupling_size_MHz": 5.04, "highest_NQR_line_MHz": 1.49}}}, "structure": {"cell": {"a": 9.926, "b": 5.833, "c": 10.168, "beta": 110.03}, "sites": [["Ba", "4i", 0.1295, 0, 0.396], ["Ba", "4i", 0.2921, 0, 0.8597], ["Co", "2a", 0, 0, 0], ["Co", "2d", 0, 0.5, 0.5], ["Sb", "4i", 0.4038, 0, 0.2288], ["O", "4i", 0.1916, 0, 0.1287], ["O", "4i", 0.3956, 0, 0.6302], ["O", "8j", 0.0584, 0.2552, 0.8845], ["O", "8j", 0.1207, 0.278, 0.6285]], "relaxed_in": "r²SCAN+U (U = 2.3 eV on Co)", "starting_structure": "a guess, made by putting other elements into another crystal's structure, and relaxing or resizing it with learned potentials"}, "ground_state": {"method": "r²SCAN+U", "program": "dft", "energy_above_hull_meV_per_atom": 0, "magnetic_order": "antiferromagnetic"}, "notes_on_the_results": {"notes": ["By Löwdin's projections, Sb's p orbital along the axis of Vzz holds 0.61 electrons, and the two across it 0.61 each on average. These counts move charge from anions to cations, so they compare only between sites with like neighbours, and to about 0.03 electron. In our tests an imbalance of under 0.2 electron followed the gradient poorly.", "The remaining notes are on the crystal's structure and ground state.", "The electrons with a U may settle in several states, and this is the lowest that a search found in this cell.", "In r²SCAN+U, a start with 1 of a cell's 2 Co atoms switched from high to low spin, beside the 1 that is at low spin in the ground state too, relaxes to about 500 meV per switched Co above the ground state.", "In r²SCAN+U, the closest state found with a higher spin on some of its Co lies 727 meV per such Co above the ground state. The balance between spin states depends strongly on the U, so the real crystal may be in another.", "Its competing phases had fewer starts in their searches, so one with Co may have a lower state too, which would raise the energy above the hull."]}, "run_times": {"this_property": ["r²SCAN+U single point with electric field gradients (40 atoms, 80 k-points, spin-polarised): 3.8 min on 16 vCPUs (Intel Xeon).", "r²SCAN+U single point (40 atoms, 80 k-points, spin-polarised): 2.6 min on 16 vCPUs (Intel Xeon).", "Together these used 1.7 vCPU-hours."]}}